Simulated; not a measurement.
{"molecule": "AuMe2(PMe3)", "what": "The cross section and rate for the ionisation of dimethyl(trimethylphosphine)gold by electrons, with its polarisability, in the gas", "formula": "C5H15AuP", "ligands": {"Me": "methyl", "PMe3": "trimethylphosphine"}, "about": "Each species is calculated as one molecule in vacuum, in its lowest form found. Molecules are chosen to fill series, and some have never been made.", "series": ["The ions of MMe2(PMe3), in the gas", "The ions of AuMeₙ(PMe3), in the gas"], "method": {"structure": "The lowest form found of the neutral, a doublet, from starts that the learned potential OrbMol-v2 proposed. It was relaxed in ωB97X-D3(BJ), in PySCF.", "cross_section": "The binary-encounter-Bethe (BEB) model of Kim and Rudd (Phys. Rev. A 50, 3954), a formula with no fitted constant, on the binding and kinetic energies of Hartree–Fock orbitals from PySCF 2.15.1. Those are in def2-TZVP. The level with the largest share (96%) of the orbital that ωB97X-D3(BJ)'s ion lacks is moved to ωB97M-V's vertical ionisation energy, as is any that lies above that, and the others keep Hartree–Fock's energies, which are often too deep. The rates depend strongly on those levels, so they're rougher than the peak. It's the total over all the ions that a collision gives, but leaves out excitation followed by autoionisation. Orbitals of like energies are listed together. Atoms beyond Ne have that basis uncontracted, and SBKJC core potentials, after Huo and Kim (Chem. Phys. Lett. 319, 576). Ionisation from those cores is left out.", "on_G₀W₀'s_levels": "The same sum, on ωB97X-D3(BJ)'s orbitals in that basis, with their binding energies from PySCF's G₀W₀ (density-fitted, by analytic continuation), and with no level moved. Each estimates a band of the photoelectron spectrum, without spin–orbit coupling, though beyond about 20 eV a real band often breaks up into satellites. Levels that DFT puts deeper than 40 eV only keep DFT's energies, and are marked so. A level's make-up is Löwdin's, in the free atoms' orbitals. Each spin has levels of its own, which only roughly stand for the ion's multiplets.", "dipole_and_polarisability": "ωB97M-V without its VV10 term, in PySCF, with all electrons in x2c-TZVPPall and diffuse functions. The polarisability is the electronic part alone, from the dipole in small static fields."}, "checks_against_measurements": ["On 1 measured peak cross section of a transition metal's compound, BEB on Hartree–Fock's levels is off by 0.30 Å² (2.0%), but that is too few to judge. BEB on G₀W₀'s levels is off by 9.7%.", "The rates, and the cross sections away from the peak, aren't checked.", "On 23 measured first photoelectron bands of transition metals' compounds (mostly closed shells), G₀W₀ is off by a mean of 0.25 eV (2.6%) and at most 0.7 eV, which passes the limit of 5% that was set beforehand. Their deeper levels aren't checked.", "On 16 measured polarisabilities (of hydrides, halides, three metallocenes and OsO4), ωB97M-V is off by a mean of 0.31 Å³ (3.6%), which passes the limit of 6% that was set beforehand, as do its trends. It had no case like this one, so this counts as unchecked."], "vertical_ionisation_energy_eV": {"ωB97M-V": 6.27, "PBE0-D3(BJ)": 6.19, "r²SCAN-D4": 6.2, "B2GP-PLYP-D3(BJ)": 6.15}, "Hartree–Fock_orbitals_[binding_eV,kinetic_eV,electrons]": [[7.0, 37.5, 1, "moved to the ionisation energy"], [8.6, 28.5, 1], [9.1, 32.1, 1], [10.0, 35.8, 1], [11.1, 46.4, 1], [11.7, 55.1, 3], [12.0, 53.7, 1], [12.1, 65.4, 3], [13.4, 28.8, 4], [13.7, 32.0, 1], [13.8, 40.5, 2], [14.1, 39.6, 3], [14.5, 44.7, 1], [14.7, 29.0, 2], [14.9, 32.0, 2], [15.3, 27.5, 2], [15.8, 26.6, 4], [16.7, 24.3, 4], [17.2, 22.9, 2], [20.6, 22.8, 2], [23.5, 32.7, 3], [25.0, 34.2, 1], [26.2, 33.6, 4], [28.8, 24.6, 2], [75.1, 68.1, 6], [127.9, 52.4, 2], [305.3, 435.9, 10]], "BEB_cross_section_Å²": {"8 eV": 0.314, "10 eV": 0.872, "12 eV": 1.7, "15 eV": 3.83, "20 eV": 9.12, "30 eV": 16.8, "50 eV": 23.1, "70 eV": 24.4, "100 eV": 23.7, "200 eV": 18.8, "500 eV": 11.0, "1000 eV": 6.68}, "its_peak": {"eV": 72, "Å²": 24.4}, "BEB_rate_coefficient_for_Maxwellian_electrons_m³_per_s": {"kT = 2 eV": {"value": 1.2e-15, "with_the_methods'_highest_and_lowest_ionisation_energies": [1.2e-15, 1.3e-15]}, "kT = 3 eV": {"value": 6.7e-15, "with_the_methods'_highest_and_lowest_ionisation_energies": [6.7e-15, 6.9e-15]}, "kT = 5 eV": {"value": 3.6e-14, "with_the_methods'_highest_and_lowest_ionisation_energies": [3.6e-14, 3.6e-14]}, "kT = 10 eV": {"value": 1.7e-13, "with_the_methods'_highest_and_lowest_ionisation_energies": [1.7e-13, 1.7e-13]}}, "on_G₀W₀'s_levels": {"G₀W₀_levels_[binding_eV,kinetic_eV,electrons,make-up]": [[6.2, 38.9, 1, "54% C 2p"], [8.3, 30.0, 1, "58% C 2p"], [8.6, 32.3, 1, "52% C 2p, 22% P 3p"], [9.5, 40.5, 1, "37% Au 5d, 22% Au 6s"], [9.8, 49.6, 1, "57% Au 5d"], [10.2, 59.9, 4, "74% Au 5d"], [10.3, 65.8, 1, "90% Au 5d"], [10.5, 57.2, 2, "72% Au 5d"], [11.7, 44.6, 1, "46% Au 5d, 38% C 2p"], [12.5, 29.7, 5, "57% C 2p, 25% H 1s"], [12.7, 31.2, 1, "54% C 2p, 21% H 1s"], [12.8, 35.1, 2, "44% C 2p, 25% Au 5d"], [12.8, 39.3, 1, "36% Au 5d, 32% C 2p"], [13.1, 37.6, 1, "38% C 2p, 31% Au 5d"], [13.4, 31.6, 3, "48% C 2p, 30% H 1s"], [13.6, 32.6, 1, "48% C 2p, 27% H 1s"], [14.3, 28.2, 2, "59% C 2p, 39% H 1s"], [14.8, 27.0, 4, "59% C 2p, 35% H 1s"], [15.5, 24.4, 4, "57% C 2p, 29% H 1s"], [15.9, 23.1, 2, "53% C 2p, 27% H 1s"], [18.6, 23.8, 2, "35% C 2p, 27% P 3s"], [20.5, 34.5, 2, "52% C 2s, 40% H 1s"], [20.9, 32.7, 1, "51% C 2s, 41% H 1s"], [21.4, 34.0, 1, "54% C 2s, 40% H 1s"], [23.1, 34.4, 4, "52% C 2s, 35% H 1s"], [25.0, 24.1, 2, "40% C 2s, 25% P 3s"], [67.0, 68.8, 6, "100% Au 5p", "DFT's"], [115.7, 53.8, 2, "98% Au 5s", "DFT's"], [279.4, 435.5, 10, "99% C 1s", "DFT's"]], "BEB_cross_section_Å²": {"8 eV": 0.328, "10 eV": 1.02, "12 eV": 2.43, "15 eV": 5.67, "20 eV": 12.1, "30 eV": 20.8, "50 eV": 27.4, "70 eV": 28.4, "100 eV": 27.3, "200 eV": 21.3, "500 eV": 12.4, "1000 eV": 7.48}, "its_peak": {"eV": 70, "Å²": 28.4}, "BEB_rate_coefficient_for_Maxwellian_electrons_m³_per_s": {"kT = 2 eV": 1.6e-15, "kT = 3 eV": 9e-15, "kT = 5 eV": 4.7e-14, "kT = 10 eV": 2.2e-13}, "agreement": "Its first level, at 6.19 eV, is 1% below ωB97M-V's vertical ionisation energy without its spin–orbit shift. Its peak is 16% above that on Hartree–Fock's levels, and its rate at kT = 3 eV is 35% above theirs."}, "in_ωB97M-V": {"dipole_moment_D": 5.71, "mean_polarisability_Å³": 20.4}, "atoms_in_ωB97X-D3(BJ)_Å": "Au 0.000 0.000 0.000; C -1.071 -0.202 1.961; H -1.881 -0.925 1.787; H -0.374 -0.561 2.733; H -1.470 0.789 2.211; C -0.993 1.757 -0.499; H -0.726 2.560 0.209; H -2.085 1.614 -0.442; H -0.745 2.104 -1.516; C 2.506 -1.751 1.618; P 1.250 -1.919 0.316; C 0.268 -3.346 0.865; C 2.195 -2.582 -1.091; H 3.225 -0.970 1.331; H 2.016 -1.438 2.551; H 3.043 -2.698 1.786; H -0.474 -3.594 0.092; H 0.903 -4.224 1.059; H -0.274 -3.073 1.783; H 2.746 -3.494 -0.814; H 1.503 -2.807 -1.915; H 2.903 -1.817 -1.441", "run_times": ["ωB97X-D3(BJ) relaxations of a neutral species, with its vibrations, and its single points in four functionals and with spin–orbit coupling, and its ions at that structure, its Hartree–Fock orbitals and its dipole in small fields, in PySCF (22 atoms): 1,543 s on 8 vCPUs (Intel Xeon).", "ωB97X-D3(BJ) single points of a neutral and its cation, with the neutral's Hartree–Fock orbitals and G0W0 levels, in PySCF (22 atoms): 273 s on 8 vCPUs (Intel Xeon)."]}